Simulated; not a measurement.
{"formula": "K2SeCl8", "space_group": "C2/m", "property": "spin–orbit splittings at the band edges", "method": {"name": "r²SCAN with spin–orbit coupling", "program": "dft", "known_error": "In our tests on 11 semiconductors with no atom heavier than tellurium, r²SCAN's split-off energies were typically 5% under the measured ones (in Carrier and Wei, arXiv:cond-mat/0403409), while its gaps are usually too narrow, and its spin splittings have had only one test against measurement (Sakano et al., arXiv:1205.3005)."}, "notes": ["The bands, and so the gap, were made self-consistent with spin–orbit coupling, with no atom moved.", "The crystal has an inversion, which with time reversal keeps every level twofold, so no band's spins are split.", "Coordinates of k are in the reciprocal axes of the conventional cell.", "The remaining notes are on the crystal's structure and ground state.", "The gap of a halide in r²SCAN+rVV10 is typically 25 to 35% too narrow, by our tests."], "structure": {"cell": {"a": 12.658, "b": 6.894, "c": 8.008, "beta": 115.35}, "sites": [["K", "4i", 0.2602, 0, 0.7544], ["Se", "2a", 0, 0, 0], ["Cl", "4i", 0.1613, 0, 0.3104], ["Cl", "4i", 0.4116, 0, 0.4563], ["Cl", "8j", 0.0935, 0.2442, 0.8987]], "relaxed_in": "r²SCAN+rVV10", "starting_structure": "a calculated one from the Alexandria database"}, "values": {"r²SCAN_gap_without_the_coupling_eV": 2.13, "r²SCAN_gap_with_the_coupling_eV": 2.12, "valence_top_at": "zone-boundary point k = (0.5, 0.5, −0.5)", "conduction_bottom_at": "zone-boundary point k = (1, 0, 0)", "valence_spin_splitting_meV": 0, "valence_spin_splitting_coefficient_α_eV_Å": 0, "conduction_spin_splitting_meV": 0, "conduction_spin_splitting_coefficient_α_eV_Å": 0}, "ground_state": {"method": "r²SCAN+rVV10", "program": "dft", "energy_above_hull_meV_per_atom": 61, "magnetic_order": "none"}, "notes_on_the_results": {"notes": ["Without the coupling, neither edge is a threefold level that lies clear of the other bands, so no split-off energy is given."]}, "run_times": {"this_property": ["r²SCAN single point, 2 runs (11 atoms): 10 s (30 k-points) and 39 s (120 k-points) on 4 vCPUs (Intel Xeon).", "r²SCAN single point with band energies (11 atoms, 30 k-points, bands at 76 k-points): 8 s on 16 vCPUs (Intel Xeon).", "r²SCAN single point with band energies, 2 runs (11 atoms, 30 k-points): 26 s (bands at 15 k-points) and 36 s (bands at 37 k-points) on 4 vCPUs (Intel Xeon).", "r²SCAN+SOC single point with band energies (11 atoms, 30 k-points, with a search for the band edges over many further k-points): 13 s on 16 vCPUs (Intel Xeon).", "Together these used 13 vCPU-minutes."]}}